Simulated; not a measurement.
{"step": "CH3OH* → CH3O* + H*", "covered_by": "CH2CHCHCH2*, 2 in the cell, or 1.8 a nm²", "face": "Mo(110)", "about": "Part of a network of reactions for the thermal atomic layer deposition of Mo on itself. The slab was cut from the crystal at rev-vdW-DF2's lattice (a = 3.149 Å), and is 6.7 Å thick, with its lowest 50% of atoms held. In rev-vdW-DF2's tests of this slab with Cl, CO and an adatom, a finer k-mesh than the energies' moved an energy of adsorption by up to 0.03 eV (1.5%), a wider cell (where the site was the same) by 0.02 eV (0.8%), and more held layers by 0.02 eV (0.9%), where the percentages are of those energies' mean size. ", "method": "Plane-wave PAW DFT in our DFT code. rev-vdW-DF2 made the structures and vibrations, from starts that learned potentials proposed, and r²SCAN+rVV10, optB88-vdW and RPBE are single points on those structures. optB88-vdW is close kin to rev-vdW-DF2, so their agreement shows little. RPBE has no dispersion, so it binds large fragments too weakly, to the slab and to each other. A star marks what is adsorbed. Energies are electronic, with no zero-point energy unless they say so. PET-MAD ran with D3 dispersion. The slab is Mo64, with its lowest 32 atoms held, in a cell of 1.12 nm² by 25 Å, with a dipole correction. Its k-mesh is 2×2 shifted for structures and 3×3 for energies, which are extrapolated from a Gaussian smearing of 0.2 eV. Each energy had a search for lower electronic states. rev-vdW-DF2's also tested for a magnet, and the other methods have spin only where it found one. In a bond or a structure the slab's atoms are marked (s) and the layer's (l), and z is from the slab's highest atom under the layer alone. Atoms count as bonded within 1.22 times the sum of their covalent radii plus 0.1 Å, and hollows of different stacking aren't told apart. Wavenumbers are with the slab held still, so by the reduced mass the stretch of a bond to one of its atoms is too low, by up to about half where that atom is much the lighter. The layer is held still too, so the stretch of a heavy atom's bond to one of its light atoms can be several times too low. The layer's copies are spectators, and whatever the equation names is added to them. Every structure has that same count, which stay whole on the slab but are arranged anew, and its energy is taken against the layer alone, as its own search arranged it, which needn't be the lowest way. What is added can squeeze the spectators into the rest of a small cell, which can cost more than on a wide face at this coverage. Only a metal atom that is added, bare or in a complex, may bond to spectators, and not if one of its ligands is their like. Any other bond to one counts as another species, and so as another step. Whether such a layer would form, or last at a process's temperature, isn't tested here. Each reactant and product is at its lowest found, in a cell of its own with the whole layer.", "the_layer_alone_in_rev-vdW-DF2": {"copies_by_their_bonds": {"C to 2 Mo (×4); H to 1 Mo": 1, "C to 1 Mo; C to 2 Mo (×2); C to 3 Mo; H to 1 Mo (×2)": 1}}, "search": "The learned potential PET-MAD began 18 scans and 40 guesses with the bonds half made, tried tops in 64 further arrangements of the spectators, and refined the lowest. DFT tried 3 of its lowest paths, and a lower one may exist. Moves between sites, of the spectators too, are taken to be faster than the step.", "known_errors": ["Against 15 barriers of small molecules on Ru, Rh, Ir and NiAl, derived from measurements (three are those of functionals that match molecular beams, one of them RPBE), the mean absolute error was 0.41 eV (46% of the mean size) in rev-vdW-DF2, 0.50 (55%) in r²SCAN+rVV10, 0.35 (39%) in optB88-vdW and 0.16 (18%) in RPBE. On average rev-vdW-DF2 put the 7 from the gas 0.56 eV (77%) too low, the 5 splittings on the surface 0.29 eV (31%) too low and the 3 recombinations 0.28 eV (22%) too high. In rev-vdW-DF2, 29 differences between them of over 0.2 eV (0.87 on average) were 58% off, and 86% had the right sign. So rev-vdW-DF2 missed our pass mark (0.2 eV and 25%, with differences under 50% off and 85% right in sign). RPBE met it. Trends between faces are barely tested. No measured case had a halogen, a precursor or a large ligand, or was on Mo or a silicide.", "That check is of clean faces. Among spectators only two values were checked, water's binding among O on Ru and CO's barrier to burning among O on Rh (with 0.44 of a layer, against the measured 0.5), and the mean absolute error was 0.18 eV (20% of the mean size) in rev-vdW-DF2, 0.33 (37%) in r²SCAN+rVV10, 0.18 (21%) in optB88-vdW and 0.27 (30%) in RPBE. These are too few for a pass.", "A lower arrangement may exist. A fragment that is no step's reactant has seldom had such a start.", "Of 161 random states and tops on covered faces, a search twice as long from another seed found one lower by over 0.1 eV for 29 (18%), by 1.12 eV at most, and only a higher one for 25. It found one for 1 of the 2 that had none.", "In 14 random cases with no spin in the narrower cells, VASP's r²SCAN+rVV10 gave the saddles' heights over their two ends within 0.008 eV of this program's on average (1.0% of their mean size), and 0.04 eV at worst."], "outcome": "The top is a saddle that was converged on DFT's forces, with a negative curvature along its mode. DFT relaxations from its two sides gave the structures before and after it. Those could stop at 0.05 eV/Å, so either may be a shelf and no true minimum.", "top_above_the_reactants_eV": {"covered": {"rev-vdW-DF2": 0.08, "r²SCAN+rVV10": 0.04, "optB88-vdW": 0.15, "RPBE": 0.26, "range": "0.22 eV, 166% of their mean size (0.11 eV without RPBE)"}, "clean": {"rev-vdW-DF2": 0.25, "r²SCAN+rVV10": 0.25, "optB88-vdW": 0.28, "RPBE": 0.41}}, "top_above_the_free_molecule_eV": {"covered": {"rev-vdW-DF2": -0.64, "r²SCAN+rVV10": -0.79, "optB88-vdW": -0.61, "RPBE": 0.22, "range": "1.01 eV, 179% of their mean size (0.18 eV without RPBE)", "signs": "differ, but only by RPBE's"}, "clean": {"rev-vdW-DF2": -0.6, "r²SCAN+rVV10": -0.72, "optB88-vdW": -0.59, "RPBE": 0.13}}, "top_above_the_products_eV": {"covered": {"rev-vdW-DF2": 1.75, "r²SCAN+rVV10": 1.86, "optB88-vdW": 1.83, "RPBE": 1.69, "range": "0.17 eV, 10% of their mean size (0.11 eV without RPBE)"}, "clean": {"rev-vdW-DF2": 1.82, "r²SCAN+rVV10": 1.94, "optB88-vdW": 1.86, "RPBE": 1.7}}, "reaction_energy_eV": {"covered": {"rev-vdW-DF2": -1.67, "r²SCAN+rVV10": -1.82, "optB88-vdW": -1.68, "RPBE": -1.43, "range": "0.39 eV, 24% of their mean size (0.15 eV without RPBE)", "signs": "agree"}, "clean": {"rev-vdW-DF2": -1.57, "r²SCAN+rVV10": -1.69, "optB88-vdW": -1.58, "RPBE": -1.29}}, "rise_of_the_top_from_the_clean_face_eV": {"rev-vdW-DF2": -0.05, "r²SCAN+rVV10": -0.08, "optB88-vdW": -0.02, "RPBE": 0.08, "range": "0.16 eV, of values near zero (0.06 eV without RPBE)", "signs": "differ, but only by RPBE's"}, "rates": {"about": "By transition-state theory, at kT/h over the highest in free energy of the top and the two sides, with no tunnelling, diffusion or count of equivalent paths. Where two fragments meet, a constant is per site, and is to be multiplied by both coverages. The adsorbate's atoms vibrate harmonically on a rigid slab, with imaginary modes and those under 50 cm⁻¹ raised to that, which understates the entropy of what is loosely bound. They leave out the layer's own vibrations and the entropy of its arrangements.", "°C": [200, 300, 400], "forward": {"rev-vdW-DF2_zero_point_change_to_the_top_eV": -0.17, "rev-vdW-DF2_prefactor_over_the_top_at_300_°C_per_s": "4.7e+12", "log10_rate_constant_per_s": {"rev-vdW-DF2": [13.0, 13.1, 13.1], "r²SCAN+rVV10": [13.0, 13.1, 13.1], "optB88-vdW": [12.9, 12.9, 12.9], "RPBE": [11.6, 11.9, 12.0], "range": [1.4, 1.2, 1.1], "range_without_RPBE": [0.1, 0.2, 0.2]}}, "backward": {"rev-vdW-DF2_zero_point_change_to_the_top_eV": -0.06, "rev-vdW-DF2_prefactor_over_the_top_at_300_°C_per_s": "2.7e+13", "log10_rate_constant_per_s": {"rev-vdW-DF2": [-5.3, -1.8, 0.6], "r²SCAN+rVV10": [-6.8, -3.1, -0.5], "optB88-vdW": [-5.5, -2.2, 0.2], "RPBE": [-4.0, -0.9, 1.3], "range": [2.8, 2.2, 1.8], "range_without_RPBE": [1.5, 1.3, 1.1]}}, "from_the_gas": {"about": "Of an ideal gas that is trapped at every collision, and then either leaves or takes this step, on 15 sites a nm². It assumes a free way to where the path begins, which may be a ready hole in the layer, so the real chance may be orders of magnitude lower.", "collisions_per_site_and_s_at_10_Pa": [14000.0, 13000.0, 12000.0], "log10_chance_per_collision_if_the_way_in_is_free": {"rev-vdW-DF2": [0.0, 0.0, 0.0], "r²SCAN+rVV10": [0.0, 0.0, 0.0], "optB88-vdW": [0.0, 0.0, 0.0], "RPBE": [-4.8, -4.5, -4.3], "range": [4.8, 4.5, 4.3], "range_without_RPBE": [0.0, 0.0, 0.0]}}}, "in_rev-vdW-DF2": {"apart": {"CH3OH*": "O to 1 Mo", "CH3O*": "O to 3 Mo", "H*": "H to 3 Mo"}, "along_the_path": {"before": {"eV_against_the_top_on_the_structures_mesh": -0.09, "parting_O5–H6_Å": 1.0, "bonded": "O to 2 Mo"}, "top": {"eV_against_the_top_on_the_structures_mesh": 0.0, "parting_O5–H6_Å": 1.18, "bonded": "O to 2 Mo"}, "after": {"eV_against_the_top_on_the_structures_mesh": -1.6, "parting_O5–H6_Å": 2.66, "bonded": "O to 3 Mo; H to 3 Mo"}}, "at_the_top": {"bonds_to_the_slab_Å": {"O5–Mo(s)": [2.27, 2.33]}, "own_bonds_Å": {"C1–H2": 1.1, "C1–H3": 1.1, "C1–H4": 1.1, "C1–O5": 1.45, "O5–H6": 1.18}, "bader_charge_e": -0.37, "bader_charges_e": {"C1": 0.44, "H2": 0.02, "H3": 0.03, "H4": 0.02, "O5": -1.11, "H6": 0.23}, "work_function_eV": {"the_layer_alone": 3.86, "with_it": 3.52}, "wavenumbers_cm-1": "979i 81 103 123 197 262 306 759 938 1093 1121 1317 1395 1422 1438 2928 3010 3021", "to_the_nearest_spectators_Å": ["H6–H(l) 2.34", "H3–H(l) 2.39"], "structure_Å": "C1 0.00 0.00 3.06; H2 -0.22 -0.89 3.66; H3 1.08 0.19 3.05; H4 -0.53 0.88 3.45; O5 -0.43 -0.24 1.69; H6 -1.55 0.01 1.44; Mo(s) 0.41 -1.41 -0.05; Mo(s) -0.60 1.23 -0.11; H(l) -2.68 -1.99 1.88; H(l) 2.45 1.76 1.87"}}, "doubts": ["The barrier to getting through the layer from the gas has no estimate here, and may be what limits this step."], "run_times": ["a search for a fragment's layers with the learned potential PET-MAD (114 atoms): 840 s on 16 vCPUs (AMD EPYC).", "anneals by molecular dynamics, and relaxations with a learned potential, and not DFT (84 atoms): 120 s on one shared H100.", "relaxations with a learned potential, and not DFT (84 atoms): 2 s on one shared H100.", "rev-vdW-DF2 relaxation of a slab in our DFT code, 4 runs (84 atoms): 75 to 103 s each on 16 vCPUs (AMD EPYC).", "rev-vdW-DF2 single point on a slab in our DFT code, with a search for lower electronic states, 3 runs (84 to 90 atoms): 36 to 359 s each on 16 vCPUs (AMD EPYC).", "a search for a fragment's poses with the learned potential PET-MAD (70 atoms): 112 s on 16 vCPUs (AMD EPYC).", "a search for a step's saddles with the learned potential PET-MAD, 2 runs (70 to 90 atoms): 804 to 1,233 s each on 16 vCPUs (AMD EPYC).", "a search for a fragment's poses among spectators with the learned potential PET-MAD (90 atoms): 295 s on 16 vCPUs (AMD EPYC).", "rev-vdW-DF2 search for a saddle and its ends in our DFT code, with the learned potential PET-MAD choosing the steps (90 atoms): 949 s on 16 vCPUs (AMD EPYC).", "r²SCAN+rVV10 single point on a slab in our DFT code, with a search for lower electronic states, 2 runs (84 to 90 atoms): 217 to 247 s each on 16 vCPUs (AMD EPYC).", "optB88-vdW single point on a slab in our DFT code, with a search for lower electronic states, 2 runs (84 to 90 atoms): 77 to 94 s each on 16 vCPUs (AMD EPYC).", "RPBE single point on a slab in our DFT code, with a search for lower electronic states, 2 runs (84 to 90 atoms): 46 to 72 s each on 16 vCPUs (AMD EPYC, Intel Xeon).", "rev-vdW-DF2 force constants of an adsorbate by finite differences in our DFT code (90 atoms): 1,381 s on 16 vCPUs (Intel Xeon)."]}